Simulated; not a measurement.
{"material": "amorphous La₆₀Zr₄₀ oxynitride with 10% N", "nominal_atomic_percent": {"La": 22.91, "N": 6.18, "O": 55.64, "Zr": 15.27}, "how_its_cells_were_made": "The learned potential PET-MAD-S 1.6 cooled 6 melts of about 98 atoms (starting temperature 3800 to 4300 K) at 86 to 250 K/ps, with its pressure corrected to DFT's, to 45% of their starting temperature, and then to 300 K in a few ps. VASP, in r²SCAN+rVV10 without spin, then relaxed each glass's atoms and volume at 0 K. Springs kept the hot anions from pairing. So fast a quench leaves more disorder than a real glass has, and the composition may really crystallise or unmix.", "cell": "Number 6 of 6. One cell's values scatter about the glass's.", "atoms_in_the_cell": {"La": 22, "N": 6, "O": 54, "Zr": 15}, "structure": {"method": "A learned potential's quench, last relaxed in r²SCAN+rVV10 by our DFT code.", "cubic_cell_side_angstrom": 11.281, "positions_angstrom": {"La": [[4.51, 3.53, 1.05], [11.25, 10.48, 3.14], [8.63, 10.0, 0.67], [9.61, 1.13, 8.59], [0.74, 9.24, 9.97], [6.28, 0.3, 2.7], [2.27, 7.16, 1.29], [3.94, 6.02, 9.75], [5.96, 7.19, 2.41], [2.51, 1.49, 9.08], [3.48, 9.25, 4.22], [0.74, 4.48, 10.44], [7.58, 4.04, 7.85], [3.89, 9.38, 7.72], [2.22, 1.73, 4.68], [7.99, 9.23, 4.86], [9.18, 1.83, 4.83], [7.04, 6.64, 10.44], [2.88, 0.25, 1.12], [8.15, 3.55, 0.58], [0.09, 4.02, 2.95], [7.55, 9.47, 8.48]], "N": [[9.3, 5.49, 10.37], [4.51, 7.34, 0.4], [4.85, 4.89, 5.43], [9.35, 8.41, 10.26], [6.74, 1.34, 4.91], [0.15, 6.14, 1.95]], "O": [[6.22, 4.42, 2.8], [6.04, 4.67, 10.95], [6.39, 8.72, 6.62], [0.07, 5.52, 7.94], [9.23, 10.37, 6.97], [1.26, 6.66, 4.95], [0.54, 10.97, 8.37], [5.44, 5.48, 7.95], [0.54, 10.7, 0.72], [4.59, 2.02, 2.92], [0.23, 2.68, 8.88], [1.62, 2.04, 11.23], [9.95, 5.73, 4.31], [9.83, 8.41, 2.14], [1.82, 9.07, 6.31], [2.33, 5.12, 6.63], [4.32, 2.33, 5.76], [10.58, 3.38, 0.66], [2.13, 2.49, 6.97], [4.55, 0.23, 8.47], [3.98, 7.43, 6.02], [3.06, 9.91, 10.51], [4.3, 1.68, 10.79], [5.49, 8.3, 9.24], [2.69, 5.01, 0.38], [3.74, 6.94, 3.22], [7.51, 3.96, 5.34], [9.56, 0.7, 10.91], [0.18, 1.56, 2.6], [9.58, 2.89, 7.06], [1.37, 8.56, 2.99], [0.16, 3.12, 5.14], [5.56, 2.67, 7.98], [0.11, 0.29, 5.32], [0.45, 7.0, 10.66], [2.36, 11.12, 3.37], [11.12, 8.17, 7.81], [3.04, 3.94, 9.05], [4.29, 10.8, 5.83], [10.42, 8.89, 4.9], [7.83, 2.56, 9.59], [7.14, 6.79, 4.66], [4.6, 10.19, 1.61], [8.04, 6.66, 8.0], [8.24, 5.97, 1.73], [2.5, 4.03, 3.6], [6.9, 8.49, 0.68], [6.62, 10.66, 10.45], [8.7, 11.02, 3.18], [8.98, 3.35, 3.04], [7.16, 0.49, 7.99], [6.09, 9.26, 3.62], [2.5, 7.55, 8.63], [6.65, 1.76, 0.71]], "Zr": [[5.69, 3.18, 4.39], [11.08, 7.33, 3.67], [4.99, 9.22, 11.1], [3.09, 5.62, 4.63], [1.43, 7.06, 7.01], [6.12, 1.29, 9.88], [11.14, 1.44, 0.62], [11.23, 10.02, 6.58], [3.99, 3.86, 7.17], [5.58, 0.89, 6.63], [8.15, 5.11, 3.76], [0.4, 3.63, 7.06], [9.97, 6.84, 0.72], [9.86, 6.78, 8.87], [5.83, 6.7, 6.31]]}}, "density": {"method": "The volume that VASP's r²SCAN+rVV10 gave after the learned potential's quench.", "known_error": "It was 4% from the measured density (root mean square) in 45 oxide glasses and dense films.", "g_per_cm3": 6.21}, "thermal_conductivity": {"method": "Calculated by the harmonic theory of Allen and Feldman, in r²SCAN+rVV10 without spin, by our plane-wave PAW DFT code. That relaxed the cell's atoms again at its volume, to 0.003 eV/Å, and found its force constants by perturbation theory, at 500 eV and Γ. They were interpolated to 4×4×4 wavevectors, with the long-ranged forces of the Born charges. A mode's diffusivity sums its couplings to the others by the heat flux, and we gave that sum's delta function a Gaussian's standard deviation of 0.95 meV, which is four spacings of the lower half of the modes. The modes have Bose–Einstein statistics, and the structure is frozen at every temperature. Anharmonicity, the long free paths of sound waves, any electrons' heat and a film's interfaces are left out.", "known_error": "It usually reads low, and it failed its check on films. For about 55 bulk oxide glasses at room temperature, it gave a median 0.8 of the measured value, and 0.65 to 1.1 for eight in ten. About a quarter of those were measured as diffusivities, which we multiplied by our own heat capacities. For 19 oxide and nitride films the median was 0.8 too, but that range was 0.5 to 1.6, and it predicted the changes between one laboratory's films no better than assuming none. In–Zn and In–Ga–Zn oxides read 0.45 to 0.75, and no oxide of Hf or Zr could be checked. Other temperatures are nearly unchecked, and the cold values can be much lower still, as Si₃N₄'s was at 100 K.", "at_300_k_w_per_m_k": 0.844, "along_x_y_and_z_at_300_k_w_per_m_k": [0.827, 0.857, 0.847], "by_temperature_w_per_m_k": {"100 K": 0.456, "150 K": 0.617, "200 K": 0.725, "250 K": 0.796, "300 K": 0.844, "400 K": 0.899, "500 K": 0.929, "600 K": 0.946}}, "dielectric_response": {"method": "Perturbation theory in r²SCAN+rVV10 by our DFT code, on a shifted 2×2×2 mesh, with the ions' part from the harmonic modes at Γ. One soft mode can dominate that part in a cell.", "known_error": "These weren't themselves checked against measurements. In 356 oxide cells both constants were a median 2% above those of a method in VASP, whose static constant erred by about 25% against measured oxides. That one was 1.6 to 1.8 times too high for five of nine films with much La or Zr, and only 0.4 to 0.6 of the four highest measured constants, those of Nb₂O₅, SrTa₂O₆, LaLuO₃ and a bismuth borate.", "electronic_dielectric_constant": 4.87, "static_dielectric_constant": 28.4, "mean_born_charges_e": {"La": 4.2, "N": -3.33, "O": -2.7, "Zr": 4.89}}, "notes_on_the_results": {"remarks": ["1 of the 6 melts showed Bragg peaks at first, and ended amorphous only when cooled again, faster."]}, "run_times": ["r²SCAN+rVV10 relaxation, perturbation theory with a field and Allen–Feldman sums in our DFT code (97 atoms): 604 s on 16 vCPUs (AMD EPYC)."]}